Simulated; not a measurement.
{"formula": "RbSmTe2", "space_group": "R-3m", "property": "lattice thermal conductivity", "of": {"temperature_K": 600}, "method": {"name": "the phonons' Boltzmann equation with three-phonon, four-phonon and isotope scattering, and wave-like tunnelling between branches, on forces from r²SCAN+rVV10", "program": "Our DFT code, phono3py 4.13 and FourPhonon 1.3, with our own scripts for the force constants", "known_error": "In our tests near 300 K, some in PBEsol, crystals that were too anharmonic for this method or had imaginary modes came out at 0.3 to 4 times the measured value."}, "notes": ["The crystal is taken as perfectly ordered, and any mixing of its elements on one kind of site, as in a solid solution, would usually lower the conductivity, and greatly if their masses differ widely.", "The 4f levels of Sm, which scatter phonons and hold heat in a real crystal, are left out.", "Wavevectors q are in the reciprocal axes of the conventional cell.", "Our tests of these vibrations against measurement had no crystal with a partly filled 4f shell in the core.", "The values leave out spin–orbit coupling.", "The remaining notes are on the crystal's structure and ground state.", "Sm is calculated as trivalent, with its 4f electrons held in the core, so their moment and levels are left out. Its PAW file is pslibrary's, regenerated with an added f projector that was set by agreement with VASP.", "Sm's empty 4f level may really lie below the conduction band, and narrow the gap.", "The gap in r²SCAN+rVV10 is typically 20 to 30% too narrow, by our tests.", "With spin–orbit coupling a gap in r²SCAN+rVV10 is usually too narrow, so it needn't be nearer the real one than the gap without.", "The ground state's values with spin–orbit coupling are our DFT code's without it, plus the changes that VASP finds in r²SCAN, since our DFT code can't add it with our PAW files that hold 4f electrons in the core."], "caution": "Some of these results are doubtful; see the notes after them.", "structure": {"cell": {"a": 4.555, "c": 25.334}, "sites": [["Rb", "3a", 0, 0, 0], ["Sm", "3b", 0, 0, 0.5], ["Te", "6c", 0, 0, 0.2352]], "relaxed_in": "r²SCAN+rVV10", "starting_structure": "a calculated one from the Materials Project"}, "values": {"conductivity_W_per_m_K": null}, "ground_state": {"method": "r²SCAN+rVV10", "program": "our DFT code", "energy_above_hull_meV_per_atom": 0, "magnetic_order_without_4f_moments": "none"}, "notes_on_the_results": {"notes": ["The conductivity isn't settled, since in displacements as large as thermal motion's at 600 K the cubic forces are 32.2% of the harmonic ones, and we trust force constants of the lattice at rest only up to 30%. Its phonons' widths are on average 3.4% of their frequencies. The fitted force constants give no imaginary phonon.", "The solution itself came to 1.25 W/(m K), as a mean over directions. That and the figures below may be far off, and count as no values. In our tests, crystals that were too anharmonic mostly came out at 0.4 to 0.9 times their measured conductivities, but CuI at 4 times. The force constants were fitted to the forces in 108 randomly displaced supercells, with Born charges found by perturbation theory in our DFT code with r²SCAN.", "By direction, the solution came to 1.39 W/(m K) in the plane of a and b, and 0.97 along c.", "The heat capacity is 1.09 MJ/(m³ K). In displacements as large as classical thermal motion's, the cubic forces are 32% of the harmonic ones. The strongest bonds set that figure, which says little of a loosely held atom. Over all the modes, most of which carry little heat, the phonons' widths are on average 3.4% of their frequencies, and would be 2.2% without four-phonon scattering. Four-phonon collisions make 19% of the scattering of those that carry the heat.", "Half of the heat is carried by phonons below 46 cm⁻¹, and nine tenths below 88, in a spectrum that reaches 162. Half is carried by free paths of over 7.5 nm, in modes that hold 6.4% of the heat capacity. Half is carried by phonons that are faster than 1.5 km/s, and half by those that live longer than 4.9 ps. These medians follow whichever modes still carry the heat, so more scattering can raise them.", "By frequency, in steps of 20 cm⁻¹ from zero, the shares of the heat are 16, 23, 31, 15, 7 and 3%, with 4% above 120. By branch, counted from the lowest at each wavevector, the first 6 carry 27, 27, 22, 5, 7 and 5%, and the other 6 together 8%.", "These are the 8 modes with the largest shares of the heat on this mesh of 3,969 wavevectors, each with its number of equivalent wavevectors, its frequency, speed and lifetime, and their joint share: branch 1 at q = (0, 1/21, 1/3), ×6, 11 cm⁻¹, 1.9 km/s, 94 ps, 1.9%; branch 2 at q = (1/21, 0, 1/3), ×6, 11 cm⁻¹, 1.9 km/s, 81 ps, 1.8%; branch 3 at q = (1/21, 0, 0), ×6, 13 cm⁻¹, 3.4 km/s, 20 ps, 1.4%; branch 2 at q = (1/21, 0, 0), ×6, 8 cm⁻¹, 2.1 km/s, 48 ps, 1.3%; branch 1 at q = (1/21, 0, 1/3), ×6, 9 cm⁻¹, 1.6 km/s, 70 ps, 1.0%; branch 3 at q = (0, 0, 1/3), ×2, 13 cm⁻¹, 3.0 km/s, 42 ps, 1.0%; branch 1 at q = (1/21, 0, 0), ×6, 8 cm⁻¹, 2.0 km/s, 30 ps, 0.8%; branch 2 at q = (1/21, 1/21, 1/3), ×12, 16 cm⁻¹, 2.2 km/s, 15 ps, 0.7%. The modes nearest Γ also stand for the longer waves that the mesh misses, so their shares, and those of the lowest frequencies, depend on the mesh. The four-phonon rates are sampled at random, so the lifetime and share of a mode that is scattered mostly that way can be far off.", "It would be 30% higher without four-phonon scattering, 1% higher with one isotope of each element, and 3% lower by relaxation times, which treat every collision as resisting the flow. Tunnelling between modes gives 9% of it, or 0.11 W/(m K), which is left out of the shares of the heat above. Our own correction for the longest sound waves, which phono3py's mesh samples poorly, gives 4% of the conductivity. In grains of 100 nm, whose walls scatter every phonon, it is 1.10 W/(m K), or 88% as much. That includes 0.11 W/(m K) of tunnelling, which was calculated again with the walls' scattering added to the modes' widths. Of the heat in those grains, tunnelling aside, half is carried below 49 cm⁻¹ and nine tenths below 91, and the lowest three branches carry 72%. With tunnelling, the conductivity within such a grain is 1.24 W/(m K) along a, 1.24 along b and 0.82 along c. Tunnelling isn't calculated again for the mean values without four-phonon scattering and with one isotope of each element, but is held at 0.11 W/(m K).", "By the fitted force constants, the lowest optical mode at Γ is 68 cm⁻¹, moving the atoms mostly perpendicular to c, with 78% of its kinetic energy on Rb and 19% on Sm; and the lowest mode of the waves that double the cell, at q = (0, 0, 3/2), is 30 cm⁻¹, moving the atoms mostly perpendicular to c, with 56% of its kinetic energy on Te and 44% on Sm. Under 40 cm⁻¹ the fit can be off by tens of cm⁻¹, and can hide a weak instability. A mode can be low because its atoms are heavy, so these shares needn't show which atom is held most loosely.", "A separate calculation of its harmonic spectrum, by frozen waves, found no imaginary mode at its own wavevectors.", "The remaining notes are on the crystal's structure and ground state.", "The ground state's band edges weren't searched for again with spin–orbit coupling, so its gap with that may be too wide."]}, "run_times": {"this_property": ["Drawing of randomly displaced supercells: 1 s on 4 vCPUs (AMD EPYC).", "Our DFT code, r²SCAN+rVV10 single point, 70 runs: from 9 s (16 atoms, 2×2×2 k-mesh) to 34 s (24 atoms, 2×2×2 k-mesh) on 4 vCPUs (AMD EPYC), summing to 24 min.", "Our DFT code, r²SCAN+rVV10 single point, 42 runs: from 10 s (28 atoms, 2×2×2 k-mesh) to 35 s (32 atoms, 20 k-points) on 16 vCPUs (AMD EPYC), summing to 10 min.", "Our DFT code, r²SCAN DFPT permittivity and Born charges with their ground state (4 atoms, 108 k-points, 864-point k-mesh for the field's response in a reduced basis, 1,176-point k-mesh for the sum of the electric susceptibility): 4.8 min on 4 vCPUs (AMD EPYC).", "phono3py and FourPhonon, phonon Boltzmann transport with three-phonon scattering and randomly sampled four-phonon processes, after a fit of force constants to given forces (4 atoms, 3,969 three-phonon q-points): 3.2 min on 16 vCPUs (Intel Xeon).", "Together these used 5.5 vCPU-hours."]}}